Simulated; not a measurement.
{"series": "The size of Mg on a site of Co in metals", "what_changes": "the host", "about": "These values are gathered from the members' own records, and the series may have further members that aren't given here. A pair of members is compared in the methods that have both. The methods disagree on it if two put it in opposite orders, each by more than any stated margin, and it's otherwise too close to tell if one is within that margin. Signs are counted likewise. A percentage is null where the mean size is within the margin. Agreement between methods doesn't show that they're right.", "quantities": [{"quantity": "the relaxation volume, in Å³", "methods_and_checks": ["Plane-wave PAW DFT, from supercells' stresses, with each method on its own lattice. On about 4×4×4 k-points the main method (PBEsol, or RPBE in Fe, Co and Ni) missed 63 measured volumes of solutes and vacancies in elemental metals by just over 25% of their mean size on average, with every clear sign right, which narrowly fails a mark that was set beforehand. It was worst in iron and for both vacancies that were checked, whose contractions came out about twice the measured ones. No compound was checked. The series' departures from straight lines depend on the k-mesh, and are unsure."], "members": [{"member": "B20 CoSi", "PBEsol": 8.4, "r²SCAN": 8.6, "RPBE": 9.0}, {"member": "fluorite-type CoSi2", "PBEsol": 14.6, "r²SCAN": 14.9, "RPBE": 15.8}], "agreement": {"margin": 0.7, "all methods": {"on_each_member's_sign": {"agree": 2, "disagree": 0}, "on_each_pair's_order": {"agree": 1, "disagree": 0}}, "r²SCAN against PBEsol": {"on_each_member's_sign": {"agree": 2, "disagree": 0}, "on_each_pair's_order": {"agree": 1, "disagree": 0}, "mean_difference": 0.25, "mean_absolute_difference_as_percent_of_the_mean_size": 2.2, "mean_absolute_difference_in_changes_between_members_as_percent_of_their_mean_size": 1.6}, "RPBE against PBEsol": {"on_each_member's_sign": {"agree": 2, "disagree": 0}, "on_each_pair's_order": {"agree": 1, "disagree": 0}, "mean_difference": 0.9, "mean_absolute_difference_as_percent_of_the_mean_size": 7.8, "mean_absolute_difference_in_changes_between_members_as_percent_of_their_mean_size": 9.7}}}]}